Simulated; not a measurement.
{"formula": "La6CoNiSn2", "space_group": "I4/mmm", "property": "electric field gradients and quadrupole couplings", "method": {"name": "r²SCAN", "program": "our DFT code", "known_error": "In our tests on 74 crystals, 83 quadrupole couplings of various elements lay typically 10% from the measured ones, and within 25% four times in five, though small ones can be far off."}, "notes": ["The gradients are for atoms at rest. Vzz is the tensor's principal value of largest size. A coupling is the size of eQVzz/h, for the isotope's tabulated quadrupole moment Q (Stone, IAEA, INDC(NDS)-0833, 2021). A site's number counts its element's sites in the structure's order.", "Spin–orbit coupling is left out, which can move the gradients at and beside Sn. In our tests it moved some heavy elements' by next to nothing, and Bi's in Bi₂Se₃ by over half.", "The gradient at Ni is less sure than the known error says. In our repeats of gradients over 0.3 × 10²¹ V/m² that passed our other checks, our DFT code's and VASP's sizes differed by over a quarter at 17 of 48 sites of Ni and 12 of 44 of Ir, against 4% of all others.", "The remaining notes are on the crystal's structure and ground state.", "r²SCAN puts the magnetic metals Cr, Fe and Co too low in energy beside many of their compounds, so one that has been made can seem unstable, most of all where that element is among its competing phases."], "caution": "Some of these results are doubtful; see the notes after them.", "values": {"sites": {"La1": {"Vzz_1e21_V_per_m2": 1.69, "asymmetry": 0.0, "isotope": "139La", "quadrupole_coupling_size_MHz": 8.42, "highest_NQR_line_MHz": 1.8}, "La2": {"Vzz_1e21_V_per_m2": 10.8, "asymmetry": 0.32, "isotope": "139La", "quadrupole_coupling_size_MHz": 53.9, "highest_NQR_line_MHz": 11.4}, "Co": {"Vzz_1e21_V_per_m2": -13.0, "asymmetry": 0.0, "Vzz_axis": "along c", "isotope": "59Co", "quadrupole_coupling_size_MHz": 132, "highest_NQR_line_MHz": 28.2}, "Ni": {"Vzz_1e21_V_per_m2": 11.2, "asymmetry": 0.0, "isotope": "61Ni", "quadrupole_coupling_size_MHz": 44.0, "highest_NQR_line_MHz": 22.0}, "Sn": {"Vzz_1e21_V_per_m2": 1.23, "asymmetry": 0.0}}}, "structure": {"cell": {"a": 7.501, "c": 10.824}, "sites": [["La", "4e", 0, 0, 0.2672], ["La", "8h", 0.2373, 0.2373, 0], ["Co", "2a", 0, 0, 0], ["Ni", "2b", 0, 0, 0.5], ["Sn", "4d", 0, 0.5, 0.25]], "relaxed_in": "r²SCAN", "starting_structure": "a calculated one from the Alexandria database"}, "ground_state": {"method": "r²SCAN", "program": "our DFT code", "energy_above_hull_meV_per_atom": 53, "magnetic_order": "none"}, "notes_on_the_results": {"notes": ["By Löwdin's projections, Co's d orbitals hold 7.97 electrons, and dxy + dx²−y² − (dxz + dyz)/2 − dz² is −0.03, with z along the axis of Vzz. These counts move charge from anions to cations, so they compare only between sites with like neighbours, and to about 0.03 electron. A positive imbalance makes Vzz more positive, but uneven p orbitals, which aren't counted, often outweigh it.", "At La1, La2, Ni and Sn, a coarser mesh of k-points may change the gradient by up to a quarter, or by 0.04 × 10²¹ V/m² where it is small."]}, "run_times": {"this_property": ["Our DFT code, r²SCAN single point with electric field gradients, 2 runs (10 atoms): 16 s (600 k-points) and 26 s (11×11×11 k-mesh) on 16 vCPUs (AMD EPYC).", "Our DFT code, r²SCAN single point (10 atoms, 7×7×7 k-mesh): 36 s on 4 vCPUs (AMD EPYC).", "Together these used 14 vCPU-minutes."]}}